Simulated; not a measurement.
{"formula": "BaNbO2N", "space_group": "P4mm", "property": "dielectric response", "method": {"name": "r²SCAN perturbation theory, at 0 K", "program": "dft"}, "notes": ["The indices and the reflectance, at normal incidence, hold well below the gap and above the vibrations, and the polarisability is by Clausius and Mossotti's relation. A single permittivity is a mean over directions, and the single index and the reflectance follow from the mean electronic permittivity. The principal indices are listed lowest first, and the birefringence is their spread.", "Tensors have x along a and y in the plane of a and b, and a Born tensor is that of the atom at its site's listed position, with a row for each direction of the field.", "The listed frequencies are harmonic, at Γ and transverse, with each degenerate set given once. Stability away from Γ wasn't calculated.", "The static permittivity is for a cell that keeps its shape, so it leaves out any part from a piezoelectric strain.", "The remaining notes are on the crystal's structure and ground state.", "The gap in r²SCAN is typically 20 to 30% too narrow, by our tests."], "caution": "Some of these results are doubtful; see the notes after them.", "structure": {"cell": {"a": 4.051, "c": 4.468}, "sites": [["Ba", "1a", 0, 0, 0], ["Nb", "1b", 0.5, 0.5, 0.4876], ["O", "2c", 0.5, 0, 0.5597], ["N", "1b", 0.5, 0.5, 0.0855]], "relaxed_in": "r²SCAN", "starting_structure": "a calculated one from the Open Quantum Materials Database"}, "values": {"static_permittivity": 35.8, "electronic_permittivity": 5.36, "ionic_permittivity": 30.4, "refractive_index": 2.31, "principal_refractive_indices": [2.302, 2.302, 2.341], "birefringence": 0.039, "reflectance_below_the_gap": 0.157, "electronic_polarisability_Å3_per_formula_unit": 10.4, "static_permittivity_tensor": [[45.9, 0, 0], [0, 45.9, 0], [0, 0, 15.4]], "electronic_permittivity_tensor": [[5.3, 0, 0], [0, 5.3, 0], [0, 0, 5.48]], "born_charges_e": [{"site": "Ba", "mean": 2.77, "tensor": [[2.76, 0, 0], [0, 2.76, 0], [0, 0, 2.78]]}, {"site": "Nb", "mean": 6.13, "tensor": [[6.59, 0, 0], [0, 6.59, 0], [0, 0, 5.2]]}, {"site": "O", "mean": -3.04, "tensor": [[-1.97, 0, 0], [0, -5.35, 0], [0, 0, -1.8]]}, {"site": "N", "mean": -2.82, "tensor": [[-2.04, 0, 0], [0, -2.04, 0], [0, 0, -4.37]]}], "infrared_active_frequencies_cm-1": [135, 137, 187, 311, 377, 504, 807], "permittivity_that_each_adds": [2.02, 4.29, 19.3, 2.38, 0.8, 1.13, 0.5], "other_optical_frequencies_cm-1": [290], "highest_polar_longitudinal_frequency_cm-1": 922}, "ground_state": {"method": "r²SCAN", "program": "dft", "energy_above_hull_meV_per_atom": 25, "magnetic_order": "none"}, "notes_on_the_results": {"notes": ["The k-mesh may be coarse for the vibrations. It wasn't refined further, since a small error in their forces would change the static permittivity by under 4%.", "Of the 30.4 that the ions add to the mean permittivity, 19.3 comes from the vibration at 187 cm⁻¹ (kinetic energy 64% O and 35% Nb) and 4.29 from that at 137 cm⁻¹ (49% Ba, 27% Nb and 21% O). The lowest vibration that adds 0.1 or more is at 135 cm⁻¹ (50% Ba, 28% Nb and 17% O), and adds 2.02. The polar vibrations' mean frequency, weighted by what each adds and taken over inverse squares, is 181 cm⁻¹.", "The lowest optical vibration's kinetic energy is 50% Ba, 28% Nb and 17% O, and the highest one's 89% N.", "The remaining notes are on the crystal's structure and ground state.", "The crystal lies 25 meV per atom above another structure of this formula, one from our own calculations in space group Pmc2_1."], "on_the_method": {"known_error": "In our tests against measurements, in r²SCAN, electronic permittivities over 5, in transition metals' compounds, were typically 16% too high (12 crystals), and static ones from 20 to 40 were 16% off (20, mostly measured at room temperature)."}}, "run_times": {"this_property": ["r²SCAN DFPT Γ-point phonons, permittivity and Born charges with their ground state (5 atoms, 192 k-points, further k-points of its own for the field's response): 41 s on 4 vCPUs (AMD EPYC)."]}}